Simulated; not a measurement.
{"formula": "K8Au2O3", "space_group": "C2/m", "property": "electric field gradients and quadrupole couplings", "method": {"name": "r²SCAN+rVV10", "program": "dft", "known_error": "These runs use's own PAW data, which differ from the ground state's."}, "notes": ["The gradients are for atoms at rest. Vzz is the tensor's principal value of largest size. A coupling is the size of eQVzz/h, for the isotope's tabulated quadrupole moment Q (Stone, IAEA, INDC(NDS)-0833, 2021). A site's number counts its element's sites in the structure's order.", "Spin–orbit coupling is left out, which can move the gradients at and beside Au. In our tests it moved some heavy elements' by next to nothing, and Bi's in Bi₂Se₃ by over half.", "The remaining notes are on the crystal's structure and ground state.", "In our tests on compounds of Rh, Ir, Pd, Pt or Au with oxygen or a halogen, the gap in r²SCAN+rVV10 was typically 30 to 50% narrower than HSE06's, which may itself be too wide."], "caution": "Some of these results are doubtful; see the notes after them.", "values": {"sites": {"K1": {"Vzz_1e21_V_per_m2": 2.91, "asymmetry": 0.16, "isotope": "39K", "quadrupole_coupling_size_MHz": 4.24, "highest_NQR_line_MHz": 2.13}, "K2": {"Vzz_1e21_V_per_m2": 4.55, "asymmetry": 0.59, "isotope": "39K", "quadrupole_coupling_size_MHz": 6.64, "highest_NQR_line_MHz": 3.5}, "K3": {"Vzz_1e21_V_per_m2": 4.27, "asymmetry": 0.56, "isotope": "39K", "quadrupole_coupling_size_MHz": 6.23, "highest_NQR_line_MHz": 3.27}, "Au": {"Vzz_1e21_V_per_m2": 2.11, "asymmetry": 0.89, "Vzz_axis": "at 59° to its shortest bond (to K)", "isotope": "197Au", "quadrupole_coupling_size_MHz": 27.9, "highest_NQR_line_MHz": 15.7}, "O1": {"Vzz_1e21_V_per_m2": -1.72, "asymmetry": 0.83, "isotope": "17O", "quadrupole_coupling_size_MHz": 1.07, "highest_NQR_line_MHz": 0.29}, "O2": {"Vzz_1e21_V_per_m2": 1.4, "asymmetry": 0.23, "isotope": "17O", "quadrupole_coupling_size_MHz": 0.868, "highest_NQR_line_MHz": 0.257}}}, "structure": {"cell": {"a": 15.382, "b": 8.084, "c": 6.9, "beta": 109.56}, "sites": [["K", "4i", 0.0879, 0, 0.3986], ["K", "4i", 0.3923, 0, 0.5059], ["K", "8j", 0.0929, 0.2161, 0.8832], ["Au", "4i", 0.2732, 0, 0.8322], ["O", "2a", 0, 0, 0], ["O", "4h", 0, 0.2579, 0.5]], "relaxed_in": "r²SCAN+rVV10", "starting_structure": "a calculated one from the Alexandria database"}, "ground_state": {"method": "r²SCAN+rVV10", "program": "dft", "energy_above_hull_meV_per_atom": 83, "magnetic_order": "none"}, "notes_on_the_results": {"notes": ["By Löwdin's projections in the DFT code, Au's d orbitals hold 9.96 electrons, and dxy + dx²−y² − (dxz + dyz)/2 − dz² is 0.00, with z along the axis of Vzz. These counts move charge from anions to cations, so they compare only between sites with like neighbours, and to about 0.03 electron. A positive imbalance makes Vzz more positive, but uneven p orbitals, which aren't counted, often outweigh it.", "The gradient at Au is less sure than the known error says. Those of linear gold(I) were 11 to 38% too small, and those of square-planar gold(III) up to 1.9 mm/s off, most of all where the measured one is near zero.", "Where the asymmetry is near 1, Vzz's sign and axis say little."]}, "run_times": {"this_property": ["r²SCAN+rVV10 single point with electric field gradients (13 atoms, 120 k-points): 47 s on 4 vCPUs (Intel Xeon).", "r²SCAN+rVV10 single point (13 atoms, 120 k-points): 15 s on 16 vCPUs (Intel Xeon).", "Together these used 7.1 vCPU-minutes."]}}